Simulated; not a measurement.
{"formula": "YScPt", "space_group": "P-62m", "property": "orbital make-up of the electronic states", "method": {"name": "r²SCAN, with Löwdin's projections of the states", "program": "our DFT code", "known_error": "In our tests on 61 crystals, our DFT code and VASP agreed within 0.05 eV on a centre and 1 point on a share nine times in ten, but another choice of orbitals often changes a share by 10 to 60% of itself, and typically moves a centre by 0.1 eV, or by 0.3 for an early metal's d and 0.7 for a metal's p."}, "notes": ["Our DFT code projects the states on free atoms' orbitals, made orthogonal by Löwdin's method, and our own script averages over energy, so counts and shares are approximate.", "A shell's centre is the mean energy of the middle 80% of its filled states, over all its element's atoms, and its marks are the means around their 10% and 90% points. Its count includes its share of the bonds, so a formally empty shell has one too.", "Energies are from the Fermi level, and states are counted down to −12 eV, or −17 for Y 4d and Sc 3d. A shell may have gaps between its marks, so its centre is a mean and needn't be a level. Weight in a distant band can pull a mark far out, and the centre too.", "Densities of states are of both spins, and are converged to about 5%, except beside narrow peaks and in dips. Those at the Fermi level are averaged over about 0.1 eV, so beside a steep edge they take in its tail.", "The rest of the states lies in shells that aren't named, such as most elements' outer s, or in no orbital, as between the atoms. Most metals' empty p shells aren't projected on, so their neighbours' counts and shares take in part of that weight.", "The d shells of Y and Sc are wide enough to take in part of the neighbours' states, so their weight in the filled states and at the Fermi level can be too high.", "These states are calculated without spin–orbit coupling, which would split Pt 5d."], "caution": "The crystal's structure or ground state is in some doubt; see the notes after the results.", "values": {"filled_shells": {"Y 4d": {"electrons_per_atom": 2.1, "centre_eV": -1.99, "lower_mark_eV": -4.3, "upper_mark_eV": -0.2}, "Sc 3d": {"electrons_per_atom": 1.8, "centre_eV": -1.86, "lower_mark_eV": -4.2, "upper_mark_eV": -0.2}, "Pt 5d": {"electrons_per_atom": 8.9, "centre_eV": -3.65, "lower_mark_eV": -4.1, "upper_mark_eV": -3.2}}, "states_at_the_fermi_level_per_eV_per_atom": 1.03, "mean_states_per_eV_per_atom_in_ranges_from_the_fermi_level": {"−1.5 to 0 eV": 0.63, "−0.3 to 0 eV": 1.12, "0 to 0.3 eV": 0.82, "0 to 1.5 eV": 1.14}, "shares_at_the_fermi_level_percent": {"Sc 3d": 38, "Y 4d": 32, "Pt 5d": 5, "the rest": 25}, "states_at_the_fermi_level_per_eV_per_atom_of_its_element": {"Y 4d": 0.99, "Sc 3d": 1.17, "Pt 5d": 0.15}}, "structure": {"cell": {"a": 7.088, "c": 4.674}, "sites": [["Y", "3f", 0.4107, 0, 0], ["Sc", "3g", 0.7429, 0, 0.5], ["Pt", "1a", 0, 0, 0], ["Pt", "2d", "1/3", "2/3", 0.5]], "relaxed_in": "r²SCAN", "starting_structure": "a calculated one from the Alexandria database"}, "ground_state": {"method": "r²SCAN", "program": "our DFT code", "energy_above_hull_meV_per_atom": 29, "magnetic_order": "none"}, "notes_on_the_results": {"notes": ["Within 1.5 eV of the Fermi level the density of states, per eV and atom and averaged over about 0.1 eV, is highest (2.25) at +1.35 eV. Within 1.5 eV of the Fermi level it is lowest (0.21) at −0.80 eV.", "The remaining notes are on the crystal's structure and ground state.", "The crystal lies 29 meV per atom above another structure of this formula, one from our own calculations in space group Pnma."]}, "run_times": {"this_property": ["Our DFT code, r²SCAN single point with density of states (9 atoms, 288 k-points, 1,694-point k-mesh for the density of states): 24 s on 16 vCPUs (AMD EPYC)."]}}